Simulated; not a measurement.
{"formula": "Cd3In2S6", "space_group": "R3", "property": "relaxed structure and formation energy", "method": {"name": "r²SCAN+rVV10", "program": "dft"}, "notes": ["A learned potential took the relaxation's first steps, and DFT finished it. No distortion of lower symmetry was looked for, except any that an order of spins or orbitals brings, so the crystal may be unstable against one.", "The hull is built from a list of measured and predicted phases of these elements, in the same method. Most of those were relaxed by a learned potential and then loosely by DFT, which in a few left the potential's cell as it was.", "A label such as In1 counts that element's sites, in the structure's order.", "The formation energy is relative to hcp Cd, fcc In and orthorhombic S₈.", "Our list of phases has no other structure of this formula, so none was compared.", "The gap in r²SCAN+rVV10 is typically 20 to 30% too narrow, by our tests."], "values": {"formation_energy_eV_per_atom": -0.747, "energy_above_hull_meV_per_atom": 60, "cohesive_energy_eV_per_atom": 3.27, "band_gap_eV": 1.67, "gap_is_direct": true, "least_direct_gap_eV": 1.67, "density_g_per_cm3": 4.46, "volume_Å3_per_atom": 25.68, "magnetic_order": "none", "dimensions_of_bonding": 3, "is_polar": true, "nearest_neighbours_Å": {"Cd–S": 2.45, "In–S": 2.48}, "neighbours": {"Cd": "4 S at 2.45 to 2.57 Å [CdS₄ tetrahedron, angles 105 to 121°]", "In1 and In2": "4 S at 2.48 to 2.49 Å [InS₄ tetrahedron]", "S1 and S2": "1 In at 2.48 to 2.49 Å and 3 Cd at 2.56 to 2.57 Å", "S3": "3 Cd at 2.45 Å", "S4": "2 In at 2.48 Å and 1 Cd at 2.54 Å"}, "shortest_distances_of_other_pairs_Å": {"Cd–Cd": 3.78, "Cd–In": 3.95}, "lowest_mixture_of_other_formulas": [{"formula": "CdIn2S4", "space_group": "Fd-3m", "share_of_atoms": 0.636, "formation_energy_eV_per_atom": -0.819, "structure_is_from": "the Materials Project"}, {"formula": "CdS", "space_group": "P6_3mc", "share_of_atoms": 0.364, "formation_energy_eV_per_atom": -0.786, "structure_is_from": "the Materials Project"}], "energy_above_that_mixture_meV_per_atom": 60}, "structure": {"cell": {"a": 7.047, "c": 19.707}, "sites": [["Cd", "9b", 0.001, 0.3098, 0], ["In", "3a", 0, 0, 0.1669], ["In", "3a", 0, 0, 0.4999], ["S", "3a", 0, 0, 0.2929], ["S", "3a", 0, 0, 0.6261], ["S", "3a", 0, 0, 0.9428], ["S", "9b", -0.0047, 0.3329, 0.1288]], "relaxed_in": "r²SCAN+rVV10", "before_relaxation": {"source": "a calculated one, made by putting other elements into a structure from the Materials Project or the Crystallography Open Database and relaxing it with the learned potential PET-OMat", "space_group": "R3", "cell": {"a": 7.205, "c": 20.076}, "sites": [["Cd", "9b", 0.0041, 0.313, 0], ["In", "3a", 0, 0, 0.1664], ["In", "3a", 0, 0, 0.5018], ["S", "3a", 0, 0, 0.2918], ["S", "3a", 0, 0, 0.6275], ["S", "3a", 0, 0, 0.9463], ["S", "9b", 0.0067, 0.3342, 0.1285]]}}, "notes_on_the_results": {"notes": ["Through its 4 S, Cd shares corners with 6 Cd (Cd–S–Cd 101 to 111°) and 4 In. Through its 4 S, each In shares corners with 6 Cd and 3 In (In–S–In 110°).", "No moments survive from a start with parallel spins.", "The band gap is direct, at Γ. The valence bands are as high at a point near k = (0.04, 0.08, 0), to within 0.01 eV. Here k is in the reciprocal axes of the conventional cell."], "on_the_method": {"known_error": "On compounds with a large volume per atom in our tests, it missed measured formation enthalpies by 0.06 eV per atom and volumes by 1.7% on average. Its competing phases and elements may have used any of our builds. Put on one zero, their energies agreed within 0.13 meV per atom in nine of ten, but about one magnetic run in fifty ended in another state."}}, "run_times": {"relaxation_and_ground_state": ["r²SCAN+rVV10 single point (11 atoms, 50 k-points, spin-polarised): 3 s on one H100 GPU.", "r²SCAN+rVV10 single point (11 atoms, 162 k-points): 14 s on 4 vCPUs (Intel Xeon 6975P-C).", "r²SCAN+rVV10 relaxation (11 atoms, 50 k-points, 6 steps): 20 s on 4 vCPUs (Intel Xeon 6975P-C).", "r²SCAN+rVV10 single point with band energies, 4 runs (11 atoms, 50 k-points): from 8 s (bands at 3 k-points) to 16 s (bands at 15 k-points) on 4 vCPUs, summing to 48 s.", "Together these used 5.5 vCPU-minutes and 3 s of an H100."]}}